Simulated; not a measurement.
{"material": "amorphous Ta₇₁Hf₁₇Zr₁₂ oxide", "family": "amorphous high-κ oxides", "design": {"base": "Ta", "second": "Zr", "second_percent": 12, "third": "Hf", "third_percent": 17, "fourth": null, "fourth_percent": 0, "nitrogen": 0}, "nominal_atomic_percent": {"Hf": 5.07, "O": 70.19, "Ta": 21.16, "Zr": 3.58}, "method": "One cell of this glass, which learned potentials quenched from the melt and DFT then relaxed. One cell's values scatter about the glass's. Springs kept the hot anions from pairing. So fast a quench leaves more disorder than a real glass has, and the composition may really crystallise or unmix. VASP then calculated the cells in r²SCAN+rVV10 at one k-point, without spin. A cell counts as relaxed if no force is over 0.15 eV/Å. A learned potential proposes how the ions follow a strain or a field, and directions in which it slides are pinned. That can leave one cell's modulus a fifth too high. The moduli are Voigt's averages, an upper bound. Neighbours are counted within 1.32 times the cation's usual distance to its three nearest anions, and their means are over the cations. The mean bond length averages each kind of bond's median. The formation energy is from the elements' crystals and molecules, whose runs had their own cutoff and k-meshes, with no correction. The electrons' responses are plain r²SCAN's. The spectrum is of independent electrons on a finer mesh, with the empty bands raised by HSE06's shift. Tauc's line is fitted where α is 30,000 to 200,000 per cm, and no gap is given where it ends well below the cells' lowest transitions. The index is at 633 nm, from ε∞ in a finite field, with that spectrum's dispersion.", "check_against_measurements": {"summary": "Against measurements on dense films and bulk glasses of oxides and oxynitrides, this method's mean error, and its root-mean-square error in a change, were: density 1% low and 5% (45 cases); Young's modulus 18% low and 21% (29 cases); index 1% high and 3% (34 cases); dielectric constant κ 3% low and 37% (76 cases); Tauc gap 13% low and 23% (31 cases, and 1 with no value). Over amorphous materials of all sorts, they were 1% high and 2% for 50 bond lengths, and 1% high and 13% for 53 coordination numbers. No formation energy or thermal conductivity was compared.", "properties": {"density": {"bar": "met", "least_change_taken_as_resolved": "12%"}, "Young's modulus": {"bar": "missed, with an error in a change of 21% (23% among films), against a bar of 11% and 64% for predicting no change", "least_change_taken_as_resolved": "26%"}, "refractive index": {"bar": "missed, with an error in a change of 4.1% among films, against a bar of 3.5% and 19% for predicting no change", "least_change_taken_as_resolved": "7%"}, "dielectric constant κ": {"bar": "missed, with an error in a change of 37% (45% among films), against a bar of 15% and 90% for predicting no change", "least_change_taken_as_resolved": "57%"}, "Tauc gap": {"bar": "missed, with an error in a change of 23%, against a bar of 9% and 39% for predicting no change", "least_change_taken_as_resolved": "26%"}, "mean bond length": {"bar": "missed, with an error in a change of 2.7% among films, against a bar of 2% and 22% for predicting no change", "least_change_taken_as_resolved": "4%"}, "mean coordination number": {"bar": "missed, with an error in a change of 13% (15% among films), against a bar of 10% and 69% for predicting no change", "least_change_taken_as_resolved": "17%"}}}, "atoms_in_the_cell": {"Hf": 5, "O": 73, "Ta": 22, "Zr": 4}, "density_g_per_cm3": 7.417, "youngs_modulus_gpa": 94.195, "mean_coordination": 5.677, "mean_bond_length_angstrom": 1.996, "formation_energy_ev_per_atom": -3.189, "static_dielectric_constant": 16.817, "refractive_index": 2.078, "tauc_gap_ev": 4.771, "bulk_modulus_gpa": 64.401, "shear_modulus_gpa": 37.491, "electronic_dielectric_constant": 4.154, "hse06_gap_between_levels_at_gamma_ev": 4.645, "failures": [], "structure_from_the_learned_potential": {"cubic_cell_side_angstrom": 11.349, "positions_angstrom": {"Hf": [[3.467, 3.396, 7.21], [3.351, 1.206, 10.131], [1.17, 5.125, 0.771], [2.084, 9.464, 4.839], [9.062, 4.783, 9.018]], "O": [[0.546, 0.067, 1.923], [0.05, 4.135, 10.544], [9.763, 6.954, 3.639], [1.146, 11.218, 4.561], [3.909, 7.828, 10.057], [11.138, 4.863, 4.327], [2.736, 10.32, 6.711], [7.184, 2.439, 7.203], [7.147, 5.192, 9.445], [1.594, 7.112, 1.171], [5.998, 4.063, 3.82], [6.859, 1.119, 10.006], [7.884, 10.626, 5.16], [0.845, 8.289, 5.938], [10.49, 2.5, 5.741], [3.224, 1.225, 3.185], [10.766, 5.451, 1.64], [9.172, 10.936, 2.817], [2.045, 3.323, 8.717], [2.155, 4.448, 5.992], [6.149, 9.44, 9.959], [10.858, 4.111, 7.762], [0.283, 0.144, 7.104], [2.132, 5.604, 10.318], [9.644, 8.925, 6.46], [4.97, 2.988, 5.904], [1.105, 2.57, 3.937], [6.893, 8.312, 6.871], [2.557, 9.669, 0.247], [2.253, 1.88, 6.381], [5.321, 5.149, 0.54], [6.626, 1.514, 4.107], [8.682, 9.95, 0.186], [4.686, 0.096, 11.236], [4.514, 0.537, 5.341], [7.509, 7.206, 11.181], [3.499, 10.629, 9.032], [4.106, 4.996, 8.319], [4.195, 1.602, 8.125], [0.629, 9.125, 8.806], [6.989, 0.595, 1.549], [9.148, 2.742, 9.39], [4.66, 2.628, 10.635], [2.957, 9.295, 2.903], [0.617, 8.662, 3.456], [2.516, 4.574, 2.12], [1.404, 0.638, 9.573], [9.924, 1.068, 0.246], [3.593, 3.682, 3.995], [5.85, 5.691, 6.163], [1.53, 6.426, 8.032], [4.09, 7.561, 7.339], [7.254, 3.234, 0.329], [5.027, 8.817, 1.145], [8.879, 8.59, 8.833], [2.512, 1.601, 0.548], [6.102, 10.71, 7.364], [11.116, 9.267, 0.807], [5.942, 10.083, 3.243], [10.633, 6.315, 6.243], [8.713, 11.286, 7.951], [0.501, 3.008, 1.379], [1.731, 6.342, 4.026], [6.205, 7.696, 4.22], [7.726, 5.624, 1.926], [4.042, 8.607, 4.99], [4.37, 6.666, 2.767], [8.469, 4.689, 7.014], [9.056, 4.829, 11.071], [5.089, 2.513, 2.03], [9.29, 3.337, 2.278], [8.612, 4.461, 4.611], [10.428, 6.282, 9.025]], "Ta": [[0.049, 7.071, 4.545], [10.08, 4.365, 5.97], [9.268, 5.177, 2.818], [0.704, 1.329, 5.635], [7.298, 11.31, 3.309], [5.506, 7.502, 5.972], [4.795, 8.459, 3.085], [0.897, 4.749, 8.984], [7.944, 1.534, 8.597], [4.427, 0.001, 7.105], [1.445, 8.854, 1.572], [8.078, 9.86, 6.798], [4.728, 2.084, 4.028], [5.982, 1.85, 0.38], [7.119, 5.248, 11.348], [1.506, 10.667, 8.314], [3.309, 6.608, 8.756], [1.614, 1.589, 2.127], [1.831, 4.41, 4.158], [10.079, 10.847, 1.202], [4.378, 9.521, 10.91], [7.833, 8.796, 10.347]], "Zr": [[10.788, 7.818, 7.762], [4.699, 4.73, 2.386], [6.787, 3.996, 5.704], [9.948, 3.089, 0.453]]}}, "structure_relaxed_by_dft": {"cubic_cell_side_angstrom": 11.277, "positions_angstrom": {"Hf": [[3.467, 3.369, 7.194], [3.299, 1.261, 10.058], [1.139, 5.115, 0.768], [2.089, 9.405, 4.815], [9.004, 4.735, 8.954]], "O": [[0.598, 11.243, 1.857], [0.042, 4.091, 10.482], [9.642, 6.93, 3.637], [1.147, 11.159, 4.493], [3.899, 7.787, 10.024], [11.064, 4.84, 4.269], [2.718, 10.249, 6.673], [7.155, 2.382, 7.136], [7.076, 5.147, 9.333], [1.582, 7.092, 1.176], [5.966, 4.034, 3.789], [6.808, 1.089, 9.939], [7.874, 10.55, 5.142], [0.859, 8.242, 5.929], [10.385, 2.457, 5.676], [3.197, 1.211, 3.148], [10.649, 5.455, 1.597], [9.17, 10.881, 2.824], [2.073, 3.254, 8.732], [2.145, 4.395, 5.98], [6.1, 9.417, 9.844], [10.809, 4.048, 7.696], [0.244, 0.092, 7.043], [2.119, 5.574, 10.26], [9.635, 8.8, 6.343], [4.93, 2.959, 5.872], [1.1, 2.553, 3.933], [6.894, 8.207, 6.876], [2.535, 9.644, 0.226], [2.236, 1.833, 6.395], [5.224, 5.108, 0.487], [6.643, 1.559, 4.124], [8.568, 9.887, 0.194], [4.646, 0.149, 11.182], [4.494, 0.526, 5.291], [7.422, 7.158, 11.067], [3.484, 10.578, 8.986], [4.112, 4.955, 8.299], [4.217, 1.6, 8.089], [0.656, 9.038, 8.806], [6.98, 0.61, 1.553], [9.092, 2.705, 9.326], [4.626, 2.657, 10.565], [2.944, 9.27, 2.882], [0.592, 8.635, 3.44], [2.475, 4.567, 2.129], [1.367, 0.645, 9.518], [9.876, 1.048, 0.213], [3.581, 3.665, 3.969], [5.779, 5.635, 6.11], [1.524, 6.378, 7.976], [4.071, 7.525, 7.316], [7.23, 3.206, 0.3], [5.043, 8.809, 1.135], [8.866, 8.525, 8.745], [2.475, 1.662, 0.547], [6.1, 10.641, 7.31], [10.997, 9.148, 0.753], [5.888, 10.1, 3.267], [10.57, 6.255, 6.219], [8.716, 11.151, 7.939], [0.454, 2.991, 1.412], [1.722, 6.338, 4.047], [6.206, 7.694, 4.198], [7.582, 5.603, 1.898], [4.029, 8.56, 4.973], [4.354, 6.647, 2.747], [8.412, 4.643, 6.96], [8.981, 4.824, 10.984], [5.069, 2.489, 2.021], [9.179, 3.332, 2.271], [8.546, 4.478, 4.57], [10.404, 6.205, 8.982]], "Ta": [[0.016, 7.064, 4.525], [10.018, 4.332, 5.906], [9.146, 5.183, 2.775], [0.687, 1.308, 5.605], [7.298, 11.272, 3.326], [5.483, 7.455, 5.947], [4.79, 8.449, 3.066], [0.896, 4.695, 8.918], [7.907, 1.473, 8.535], [4.415, 11.273, 7.071], [1.411, 8.85, 1.554], [8.09, 9.739, 6.765], [4.716, 2.071, 4.001], [5.933, 1.817, 0.373], [7.024, 5.201, 11.234], [1.489, 10.592, 8.269], [3.298, 6.561, 8.732], [1.58, 1.56, 2.131], [1.818, 4.404, 4.136], [10.002, 10.752, 1.168], [4.356, 9.499, 10.83], [7.772, 8.743, 10.242]], "Zr": [[10.762, 7.755, 7.734], [4.667, 4.721, 2.366], [6.753, 3.947, 5.666], [9.841, 3.067, 0.446]]}}, "run_times": ["melt and quench on the learned potential PET-MAD-S 1.6 (with VASP's single points, to correct its pressure), 6 runs (97 to 104 atoms): 3,038 to 7,192 s each on 4 vCPUs (AMD EPYC, Intel Xeon).", "r²SCAN+rVV10 relaxation in VASP, 6 runs (97 to 104 atoms): 301 to 850 s each on 16 vCPUs (AMD EPYC, Intel Xeon).", "r²SCAN response to a field in VASP, 4 runs (97 to 104 atoms): 1,135 to 2,015 s each on 16 vCPUs (AMD EPYC, Intel Xeon).", "r²SCAN+rVV10 force constants in VASP, 4 runs (97 to 104 atoms): 479 to 1,163 s each on 16 vCPUs (AMD EPYC, Intel Xeon).", "r²SCAN+rVV10 elastic constants in VASP, 6 runs (97 to 104 atoms): 970 to 2,583 s each on 16 vCPUs (AMD EPYC, Intel Xeon).", "HSE06 levels in VASP, 4 runs (97 to 104 atoms): 310 to 624 s each on 16 vCPUs (AMD EPYC).", "r²SCAN optical spectrum in VASP, 4 runs (97 to 104 atoms): 730 to 1,381 s each on 16 vCPUs (AMD EPYC)."]}